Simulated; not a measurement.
{"material": "CuGa₂ on Si(111)", "family": "metallic compounds on silicon and germanium", "design": {"semiconductor": "Si", "face": "(111)", "contact": "CuGa2"}, "name": "CuGa₂ on Si(111)", "semiconductor": "Si", "semiconductor_face": "(111)", "contact": "CuGa2", "contact_structure": "relaxed from COD 1524302", "contact_space_group": "P4/mmm", "spin": "none, so any magnetic order is left out", "terminating_element": null, "segregated_element": null, "method": "Periodic cells of alternating semiconductor and contact, each with two interfaces and its own orientation of the contact, which takes the strain. The learned potential PET-MAD chose each cell's endings and arrangement. Our DFT code then relaxed all but the semiconductor's middle in r²SCAN (PAW, 480 eV). A barrier joins r²SCAN's Fermi level to the bulk's HSE06 band edges through the electrostatic potential in that middle, with spin–orbit coupling in the valence edge. It and the interface energy are means of the cell's two interfaces. The interface energy is against the bulk semiconductor and the strained contact, whose strain energy is the learned potential's, at the chemical potentials given, and against the pure element for any added atoms. A relaxation has settled once its forces are under 0.12 eV/Å and the next step promises under 0.03 eV, or once they are under 0.35 eV/Å and two steps have gained under 0.03 eV.", "check_against_measurements": {"summary": "This method failed its comparison with measurements on such contacts. Against published barriers of 12 compound contacts on Si and Ge, half of them sputtered nitrides and most with one reading, it was 0.30 eV off (root mean square). The difference between two contacts was 0.36 eV off, which is worse than the 0.26 eV of predicting none, and had the right sign in only 7 of 18 pairs that differ by 0.2 eV or more. Three of the nitrides, including the worst miss, had an amorphous layer at the interface, which the calculation lacks, but it fails without them too. SiGe and interface energies are unchecked. So these values are this method's, and aren't known to be a real contact's.", "properties": {}}, "notes": ["every interface is clean and at 0 K; the search lets the outer 3 to 4 Å of each crystal mix, which for a reactive metal can take up most or all of the contact, as that may be only 11 Å thick", "the search is short and can miss the lowest arrangement, and the barriers have no image lowering or band bending", "the k-mesh is shifted to leave out the zone's centre, so states at a band's very edge aren't sampled; a negative barrier means that the Fermi level lies in the band, and its size is rough", "VASP supplied the band edges' small steps from the k-mesh to the true extrema, and the spin–orbit shift"], "caution": "Some of these results are doubtful; see the notes after them.", "electron_barrier_eV": 0.7, "hole_barrier_eV": 0.42, "hse06_band_gap_eV": 1.12, "interface_energy_J_per_m2": 0.69, "values_are": "means over the cells", "cells_without_a_result": 0, "barrier_standard_error_eV": 0.07, "barrier_standard_error_is": "from these cells' scatter", "chemical_potentials_against_the_elements_eV": {"Si": 0.0, "Cu": -0.12, "Ga": -0.06}, "cells": [{"contact_face": "(101)", "contact_strains_percent": [4.1, 2.5], "area_angstrom2": 76.9, "formula": "Cu16Ga40Si96", "electron_barrier_eV": 0.52, "hole_barrier_eV": 0.6, "interface_energy_J_per_m2": 0.65, "k_mesh": [4, 2, 1], "largest_force_eV_per_angstrom": 0.038, "relaxation_settled": true, "thickest_mixed_layer_angstrom": 0.0, "contact_atoms": 56, "contact_atoms_over_3.6_angstrom_from_the_semiconductors": 44, "structure_from_the_learned_potential": {"lattice_angstrom": [[0.0, 6.662, 0.0], [-11.539, 0.0, 0.0], [5.742, -2.808, 37.182]], "species": ["Ga", "Ga", "Ga", "Ga", "Ga", "Cu", "Cu", "Cu", "Cu", "Ga", "Ga", "Ga", "Ga", "Ga", "Ga", "Ga", "Si", "Si", "Si", "Si", "Si", "Si", "Si", "Si", "Si", "Si", "Si", "Si", "Si", "Si", "Si", "Si", "Si", "Si", "Si", "Si", "Si", "Si", "Si", "Si", "Si", "Si", "Si", "Si", "Si", "Si", "Si", "Si", "Si", "Si", "Si", "Si", "Si", "Si", "Si", "Si", "Si", "Si", "Si", "Si", "Si", "Si", "Si", "Si", "Si", "Si", "Si", "Si", "Si", "Si", "Si", "Si", "Si", "Si", "Si", "Si", "Si", "Si", "Si", "Si", "Si", "Si", "Si", "Si", "Si", "Si", "Si", "Si", "Si", "Si", "Si", "Si", "Si", "Si", "Si", "Si", "Si", "Si", "Si", "Si", "Si", "Si", "Si", "Si", "Si", "Si", "Si", "Si", "Si", "Si", "Si", "Si", "Ga", "Ga", "Ga", "Ga", "Ga", "Ga", "Ga", "Cu", "Cu", "Cu", "Cu", "Ga", "Ga", "Ga", "Ga", "Ga", "Ga", "Ga", "Ga", "Ga", "Cu", "Cu", "Cu", "Cu", "Ga", "Ga", "Ga", "Ga", "Ga", "Ga", "Ga", "Ga", "Cu", "Cu", "Cu", "Cu", "Ga", "Ga", "Ga", "Ga"], "cartesian_positions_angstrom": [[-8.005, 4.197, -15.174], [-5.423, 3.535, -15.217], [-2.256, 3.538, -15.218], [-11.214, 4.196, -15.169], [-9.606, 1.991, -15.082], [-2.162, 1.043, -15.296], [-5.502, 1.04, -15.296], [-11.321, 0.091, -15.216], [-7.886, 0.091, -15.214], [-3.835, 5.722, -15.053], [-7.308, 2.024, -13.792], [-0.365, 2.02, -13.786], [-6.081, 5.772, -13.817], [-1.587, 5.776, -13.817], [-3.835, 1.966, -13.739], [-9.604, 5.785, -13.79], [-7.65, 2.21, -11.405], [-0.022, 2.208, -11.401], [-5.788, 5.554, -11.416], [-1.884, 5.556, -11.417], [-3.833, 2.21, -11.36], [-9.605, 5.578, -11.391], [-3.838, 6.64, -10.628], [-9.606, 3.328, -10.682], [-1.913, 3.341, -10.604], [-5.757, 3.338, -10.605], [-7.682, 6.667, -10.58], [-11.529, 6.665, -10.578], [-3.84, 6.653, -8.258], [-9.609, 3.329, -8.291], [-5.762, 3.337, -8.244], [-1.919, 3.338, -8.244], [-11.532, 6.666, -8.23], [-7.687, 6.666, -8.23], [-5.758, 1.112, -7.463], [-11.526, 4.44, -7.464], [-7.694, 4.44, -7.464], [-1.922, 1.112, -7.463], [-3.841, 4.442, -7.452], [-9.609, 1.119, -7.458], [-5.77, 1.11, -5.104], [-7.693, 4.442, -5.104], [-1.923, 1.11, -5.104], [-3.846, 4.442, -5.104], [-9.616, 1.11, -5.104], [0.0, 4.442, -5.104], [-3.846, 2.221, -4.318], [-5.77, 5.552, -4.318], [0.0, 2.221, -4.318], [-1.923, 5.552, -4.318], [-7.693, 2.221, -4.318], [-9.616, 5.552, -4.318], [-3.846, 2.221, -1.963], [-5.77, 5.552, -1.963], [0.0, 2.221, -1.963], [-1.923, 5.552, -1.963], [-7.693, 2.221, -1.963], [-9.616, 5.552, -1.963], [-1.923, 3.331, -1.178], [-3.846, 6.662, -1.178], [-9.616, 3.331, -1.178], [0.0, 6.662, -1.178], [-5.77, 3.331, -1.178], [-7.693, 6.662, -1.178], [-1.923, 3.331, 1.178], [-3.846, 6.662, 1.178], [-9.616, 3.331, 1.178], [0.0, 6.662, 1.178], [-5.77, 3.331, 1.178], [-7.693, 6.662, 1.178], [0.0, 4.442, 1.963], [-1.923, 1.11, 1.963], [-7.693, 4.442, 1.963], [-9.616, 1.11, 1.963], [-3.846, 4.442, 1.963], [-5.77, 1.11, 1.963], [0.0, 4.442, 4.318], [-1.923, 1.11, 4.318], [-7.693, 4.442, 4.318], [-9.616, 1.11, 4.318], [-3.846, 4.442, 4.318], [-5.77, 1.11, 4.318], [-9.616, 5.552, 5.104], [0.0, 2.221, 5.104], [-5.77, 5.552, 5.104], [-7.693, 2.221, 5.104], [-1.923, 5.552, 5.104], [-3.846, 2.221, 5.104], [-3.854, 2.214, 7.461], [-9.623, 5.553, 7.454], [-11.543, 2.222, 7.465], [-7.706, 2.222, 7.465], [-5.772, 5.557, 7.466], [-1.938, 5.558, 7.466], [-1.932, 3.331, 8.23], [-5.776, 3.33, 8.231], [-11.544, 6.657, 8.245], [-7.702, 6.659, 8.246], [-3.855, 0.004, 8.292], [-9.624, 3.342, 8.261], [-1.936, 3.329, 10.579], [-5.782, 3.33, 10.58], [-0.011, 6.658, 10.604], [-7.706, 6.659, 10.605], [-3.858, 0.006, 10.684], [-9.628, 3.356, 10.63], [-3.858, 4.418, 11.39], [-9.629, 1.123, 11.362], [-0.043, 4.442, 11.414], [-7.676, 4.443, 11.414], [-1.903, 1.124, 11.404], [-5.814, 1.125, 11.405], [-3.861, 4.195, 13.788], [-9.635, 1.361, 13.74], [-0.348, 4.218, 13.812], [-7.385, 4.218, 13.812], [-6.168, 1.306, 13.788], [-1.561, 1.311, 13.789], [-9.637, 4.288, 15.041], [-2.14, 3.238, 15.219], [-5.587, 3.236, 15.216], [-7.974, 2.299, 15.297], [-11.291, 2.3, 15.299], [-3.865, 1.354, 15.074], [-5.464, 5.794, 15.164], [-11.232, 6.462, 15.222], [-2.274, 5.799, 15.168], [-8.045, 6.462, 15.226], [-6.767, 3.054, 17.366], [-9.635, 2.967, 17.268], [-0.962, 3.049, 17.368], [-3.863, 3.14, 17.166], [-8.176, 0.95, 17.505], [-11.084, 0.947, 17.503], [-2.527, 1.008, 17.403], [-5.197, 1.012, 17.4], [-6.682, 5.632, 17.594], [-9.629, 5.571, 17.54], [-1.036, 5.629, 17.591], [-3.864, 5.578, 17.616], [-6.685, 1.583, 19.586], [-9.631, 1.636, 19.644], [-1.035, 1.583, 19.588], [-3.86, 1.643, 19.558], [-8.169, 6.261, 19.683], [-11.092, 6.259, 19.681], [-2.525, 6.211, 19.77], [-5.193, 6.213, 19.779], [-6.753, 4.163, 19.812], [-9.63, 4.246, 19.915], [-0.967, 4.162, 19.812], [-3.858, 4.08, 20.004]]}, "structure_relaxed_in_r2scan": {"lattice_angstrom": [[0.0, 6.662, 0.0], [-11.539, 0.0, 0.0], [5.748, -2.977, 37.286]], "species": ["Ga", "Ga", "Ga", "Ga", "Ga", "Cu", "Cu", "Cu", "Cu", "Ga", "Ga", "Ga", "Ga", "Ga", "Ga", "Ga", "Si", "Si", "Si", "Si", "Si", "Si", "Si", "Si", "Si", "Si", "Si", "Si", "Si", "Si", "Si", "Si", "Si", "Si", "Si", "Si", "Si", "Si", "Si", "Si", "Si", "Si", "Si", "Si", "Si", "Si", "Si", "Si", "Si", "Si", "Si", "Si", "Si", "Si", "Si", "Si", "Si", "Si", "Si", "Si", "Si", "Si", "Si", "Si", "Si", "Si", "Si", "Si", "Si", "Si", "Si", "Si", "Si", "Si", "Si", "Si", "Si", "Si", "Si", "Si", "Si", "Si", "Si", "Si", "Si", "Si", "Si", "Si", "Si", "Si", "Si", "Si", "Si", "Si", "Si", "Si", "Si", "Si", "Si", "Si", "Si", "Si", "Si", "Si", "Si", "Si", "Si", "Si", "Si", "Si", "Si", "Si", "Ga", "Ga", "Ga", "Ga", "Ga", "Ga", "Ga", "Cu", "Cu", "Cu", "Cu", "Ga", "Ga", "Ga", "Ga", "Ga", "Ga", "Ga", "Ga", "Ga", "Cu", "Cu", "Cu", "Cu", "Ga", "Ga", "Ga", "Ga", "Ga", "Ga", "Ga", "Ga", "Cu", "Cu", "Cu", "Cu", "Ga", "Ga", "Ga", "Ga"], "cartesian_positions_angstrom": [[-7.966, 4.197, -15.241], [-5.401, 3.543, -15.173], [-2.278, 3.543, -15.173], [-11.252, 4.198, -15.241], [-9.609, 2.073, -15.025], [-2.167, 1.073, -15.304], [-5.512, 1.073, -15.304], [-11.317, 0.074, -15.163], [-7.901, 0.073, -15.164], [-3.839, 5.796, -15.105], [-7.309, 2.026, -13.77], [-0.371, 2.026, -13.77], [-6.061, 5.777, -13.816], [-1.618, 5.777, -13.816], [-3.84, 1.947, -13.72], [-9.609, 5.671, -13.79], [-7.654, 2.205, -11.392], [-0.028, 2.206, -11.392], [-5.788, 5.55, -11.409], [-1.894, 5.55, -11.409], [-3.841, 2.196, -11.346], [-9.611, 5.57, -11.378], [-3.841, 6.63, -10.612], [-9.61, 3.315, -10.677], [-1.922, 3.331, -10.601], [-5.761, 3.331, -10.601], [-7.684, 6.658, -10.574], [-11.537, 6.659, -10.574], [-3.843, 6.648, -8.249], [-9.613, 3.327, -8.291], [-5.763, 3.339, -8.243], [-1.923, 3.34, -8.243], [-11.535, 6.663, -8.225], [-7.69, 6.662, -8.225], [-5.761, 1.11, -7.464], [-11.528, 4.433, -7.465], [-7.698, 4.432, -7.465], [-1.926, 1.111, -7.464], [-3.843, 4.437, -7.45], [-9.613, 1.116, -7.46], [-5.77, 1.11, -5.104], [-7.693, 4.442, -5.104], [-1.923, 1.11, -5.104], [-3.846, 4.442, -5.104], [-9.616, 1.11, -5.104], [0.0, 4.442, -5.104], [-3.846, 2.221, -4.318], [-5.77, 5.552, -4.318], [0.0, 2.221, -4.318], [-1.923, 5.552, -4.318], [-7.693, 2.221, -4.318], [-9.616, 5.552, -4.318], [-3.846, 2.221, -1.963], [-5.77, 5.552, -1.963], [0.0, 2.221, -1.963], [-1.923, 5.552, -1.963], [-7.693, 2.221, -1.963], [-9.616, 5.552, -1.963], [-1.923, 3.331, -1.178], [-3.846, 6.662, -1.178], [-9.616, 3.331, -1.178], [0.0, 6.662, -1.178], [-5.77, 3.331, -1.178], [-7.693, 6.662, -1.178], [-1.923, 3.331, 1.178], [-3.846, 6.662, 1.178], [-9.616, 3.331, 1.178], [0.0, 6.662, 1.178], [-5.77, 3.331, 1.178], [-7.693, 6.662, 1.178], [0.0, 4.442, 1.963], [-1.923, 1.11, 1.963], [-7.693, 4.442, 1.963], [-9.616, 1.11, 1.963], [-3.846, 4.442, 1.963], [-5.77, 1.11, 1.963], [0.0, 4.442, 4.318], [-1.923, 1.11, 4.318], [-7.693, 4.442, 4.318], [-9.616, 1.11, 4.318], [-3.846, 4.442, 4.318], [-5.77, 1.11, 4.318], [-9.616, 5.552, 5.104], [0.0, 2.221, 5.104], [-5.77, 5.552, 5.104], [-7.693, 2.221, 5.104], [-1.923, 5.552, 5.104], [-3.846, 2.221, 5.104], [-3.851, 2.215, 7.46], [-9.621, 5.558, 7.449], [-11.538, 2.225, 7.462], [-7.702, 2.225, 7.462], [-5.767, 5.563, 7.464], [-1.935, 5.563, 7.464], [-1.93, 3.334, 8.222], [-5.772, 3.334, 8.222], [-11.54, 6.658, 8.238], [-7.702, 6.658, 8.238], [-3.851, 0.004, 8.291], [-9.621, 3.347, 8.248], [-1.927, 3.34, 10.57], [-5.781, 3.34, 10.57], [-0.004, 6.67, 10.593], [-7.704, 6.67, 10.593], [-3.854, 0.02, 10.677], [-9.624, 3.37, 10.611], [-3.854, 4.425, 11.375], [-9.624, 1.14, 11.341], [-0.032, 4.454, 11.403], [-7.677, 4.454, 11.403], [-1.896, 1.132, 11.387], [-5.812, 1.131, 11.388], [-3.858, 4.287, 13.783], [-9.629, 1.39, 13.713], [-0.308, 4.252, 13.808], [-7.41, 4.252, 13.809], [-6.168, 1.325, 13.76], [-1.547, 1.326, 13.761], [-9.629, 4.285, 15.101], [-2.124, 3.271, 15.164], [-5.593, 3.27, 15.164], [-7.986, 2.31, 15.291], [-11.271, 2.311, 15.292], [-3.858, 1.329, 15.001], [-5.48, 5.818, 15.208], [-11.212, 6.499, 15.199], [-2.239, 5.82, 15.21], [-8.046, 6.499, 15.199], [-6.73, 3.034, 17.352], [-9.63, 2.947, 17.373], [-0.992, 3.032, 17.353], [-3.859, 3.112, 17.085], [-8.15, 0.91, 17.515], [-11.109, 0.909, 17.515], [-2.543, 0.953, 17.41], [-5.179, 0.955, 17.408], [-6.699, 5.584, 17.692], [-9.63, 5.554, 17.632], [-1.022, 5.583, 17.693], [-3.862, 5.505, 17.737], [-6.695, 1.58, 19.575], [-9.63, 1.569, 19.68], [-1.026, 1.579, 19.574], [-3.861, 1.698, 19.478], [-8.114, 6.23, 19.786], [-11.145, 6.23, 19.786], [-2.562, 6.244, 19.828], [-5.16, 6.244, 19.828], [-6.676, 4.133, 19.927], [-9.63, 4.2, 19.936], [-1.045, 4.133, 19.927], [-3.86, 4.072, 20.17]]}}, {"contact_face": "(101)", "contact_strains_percent": [4.1, 2.5], "area_angstrom2": 76.9, "formula": "Cu16Ga39Si96", "electron_barrier_eV": 0.64, "hole_barrier_eV": 0.48, "interface_energy_J_per_m2": 0.59, "rough_electron_barriers_at_the_semiconductors_upper_and_lower_faces_from_the_field_in_its_middle_eV": [0.56, 0.72], "k_mesh": [4, 2, 1], "largest_force_eV_per_angstrom": 0.048, "relaxation_settled": true, "thickest_mixed_layer_angstrom": 0.0, "contact_atoms": 55, "contact_atoms_over_3.6_angstrom_from_the_semiconductors": 43, "structure_from_the_learned_potential": {"lattice_angstrom": [[0.0, 6.662, 0.0], [-11.539, 0.0, 0.0], [-3.984, 0.901, 37.131]], "species": ["Ga", "Ga", "Ga", "Ga", "Cu", "Cu", "Ga", "Cu", "Cu", "Ga", "Ga", "Ga", "Ga", "Ga", "Ga", "Si", "Si", "Si", "Si", "Si", "Si", "Si", "Si", "Si", "Si", "Si", "Si", "Si", "Si", "Si", "Si", "Si", "Si", "Si", "Si", "Si", "Si", "Si", "Si", "Si", "Si", "Si", "Si", "Si", "Si", "Si", "Si", "Si", "Si", "Si", "Si", "Si", "Si", "Si", "Si", "Si", "Si", "Si", "Si", "Si", "Si", "Si", "Si", "Si", "Si", "Si", "Si", "Si", "Si", "Si", "Si", "Si", "Si", "Si", "Si", "Si", "Si", "Si", "Si", "Si", "Si", "Si", "Si", "Si", "Si", "Si", "Si", "Si", "Si", "Si", "Si", "Si", "Si", "Si", "Si", "Si", "Si", "Si", "Si", "Si", "Si", "Si", "Si", "Si", "Si", "Si", "Si", "Si", "Si", "Si", "Si", "Ga", "Ga", "Ga", "Ga", "Ga", "Ga", "Ga", "Cu", "Cu", "Cu", "Cu", "Ga", "Ga", "Ga", "Ga", "Ga", "Ga", "Ga", "Ga", "Ga", "Cu", "Cu", "Cu", "Cu", "Ga", "Ga", "Ga", "Ga", "Ga", "Ga", "Ga", "Ga", "Cu", "Cu", "Cu", "Cu", "Ga", "Ga", "Ga", "Ga"], "cartesian_positions_angstrom": [[-8.088, 4.044, -15.122], [-10.873, 4.057, -15.127], [-2.476, 3.49, -15.118], [-5.342, 3.733, -15.076], [-3.852, 5.734, -15.215], [-7.736, -0.066, -15.266], [-11.357, -0.007, -15.14], [-2.168, 0.982, -15.146], [-9.539, 1.826, -14.906], [-7.175, 1.88, -13.857], [-5.829, 6.078, -13.774], [-4.195, 1.632, -13.87], [-1.885, 5.606, -13.751], [-0.384, 2.187, -13.821], [-9.375, 5.958, -13.677], [-5.768, 5.571, -11.397], [-7.634, 2.203, -11.462], [-3.86, 2.181, -11.474], [-1.906, 5.541, -11.351], [-0.036, 2.214, -11.423], [-9.591, 5.596, -11.331], [-5.747, 3.331, -10.643], [-3.842, 6.662, -10.591], [-9.597, 3.316, -10.713], [-1.951, 3.306, -10.624], [-7.659, 6.686, -10.554], [-11.538, 6.674, -10.578], [-5.76, 3.338, -8.27], [-3.838, 6.661, -8.236], [-9.608, 3.329, -8.311], [-1.93, 3.326, -8.257], [-7.68, 6.672, -8.212], [-11.533, 6.669, -8.227], [0.008, 4.434, -7.477], [-5.755, 1.123, -7.455], [-7.691, 4.436, -7.472], [-1.92, 1.113, -7.453], [-3.844, 4.441, -7.457], [-9.609, 1.124, -7.46], [-5.77, 1.11, -5.104], [-7.693, 4.442, -5.104], [-1.923, 1.11, -5.104], [-3.846, 4.442, -5.104], [-9.616, 1.11, -5.104], [0.0, 4.442, -5.104], [-3.846, 2.221, -4.318], [-5.77, 5.552, -4.318], [0.0, 2.221, -4.318], [-1.923, 5.552, -4.318], [-7.693, 2.221, -4.318], [-9.616, 5.552, -4.318], [-3.846, 2.221, -1.963], [-5.77, 5.552, -1.963], [0.0, 2.221, -1.963], [-1.923, 5.552, -1.963], [-7.693, 2.221, -1.963], [-9.616, 5.552, -1.963], [-1.923, 3.331, -1.178], [-3.846, 6.662, -1.178], [-9.616, 3.331, -1.178], [0.0, 6.662, -1.178], [-5.77, 3.331, -1.178], [-7.693, 6.662, -1.178], [-1.923, 3.331, 1.178], [-3.846, 6.662, 1.178], [-9.616, 3.331, 1.178], [0.0, 6.662, 1.178], [-5.77, 3.331, 1.178], [-7.693, 6.662, 1.178], [0.0, 4.442, 1.963], [-1.923, 1.11, 1.963], [-7.693, 4.442, 1.963], [-9.616, 1.11, 1.963], [-3.846, 4.442, 1.963], [-5.77, 1.11, 1.963], [0.0, 4.442, 4.318], [-1.923, 1.11, 4.318], [-7.693, 4.442, 4.318], [-9.616, 1.11, 4.318], [-3.846, 4.442, 4.318], [-5.77, 1.11, 4.318], [-9.616, 5.552, 5.104], [0.0, 2.221, 5.104], [-5.77, 5.552, 5.104], [-7.693, 2.221, 5.104], [-1.923, 5.552, 5.104], [-3.846, 2.221, 5.104], [-1.929, 5.548, 7.458], [-7.698, 2.209, 7.457], [-5.784, 5.557, 7.468], [-9.614, 5.554, 7.467], [-3.848, 2.218, 7.46], [-0.012, 2.218, 7.459], [-3.851, 6.657, 8.245], [-11.546, 6.658, 8.244], [-5.777, 3.326, 8.223], [-9.622, 3.324, 8.223], [-7.701, 0.004, 8.301], [-1.93, 3.334, 8.262], [-3.854, 6.656, 10.603], [-0.014, 6.657, 10.601], [-5.776, 3.317, 10.569], [-9.633, 3.319, 10.568], [-7.706, 0.008, 10.696], [-1.934, 3.338, 10.635], [-1.933, 1.105, 11.388], [-7.705, 4.405, 11.357], [-5.742, 1.119, 11.422], [-9.669, 1.122, 11.424], [-11.524, 4.441, 11.393], [-3.885, 4.439, 11.394], [-1.927, 1.264, 13.785], [-7.714, 4.159, 13.735], [-5.424, 1.358, 13.812], [-10.008, 1.376, 13.813], [-11.218, 4.284, 13.784], [-4.207, 4.263, 13.783], [-7.715, 1.4, 14.955], [-0.287, 2.348, 15.221], [-3.589, 2.326, 15.204], [-9.441, 3.325, 15.277], [-5.981, 3.312, 15.276], [-1.942, 4.306, 15.156], [-6.176, 5.806, 15.183], [-9.256, 5.819, 15.189], [-3.571, 6.435, 15.228], [-0.303, 6.445, 15.245], [-1.936, 2.599, 17.279], [-10.609, 2.64, 17.371], [-7.707, 2.686, 17.171], [-4.785, 2.662, 17.35], [-0.588, 4.737, 17.471], [-9.167, 4.718, 17.485], [-6.267, 4.703, 17.486], [-3.257, 4.743, 17.486], [-1.933, 6.815, 17.72], [-10.588, 6.758, 17.618], [-7.7, 6.764, 17.51], [-4.827, 6.718, 17.598], [-1.938, 4.049, 19.702], [-10.584, 4.049, 19.628], [-7.752, 3.962, 19.56], [-4.843, 4.103, 19.631], [-0.423, 6.115, 19.728], [-9.101, 6.063, 19.735], [-6.39, 6.047, 19.769], [-3.449, 6.147, 19.763], [-1.88, 1.486, 20.057], [-10.435, 1.532, 19.939], [-7.747, 1.505, 19.932], [-4.945, 1.542, 19.762]]}, "structure_relaxed_in_r2scan": {"lattice_angstrom": [[0.0, 6.662, 0.0], [-11.539, 0.0, 0.0], [-3.992, 1.113, 37.271]], "species": ["Ga", "Ga", "Ga", "Ga", "Cu", "Cu", "Ga", "Cu", "Cu", "Ga", "Ga", "Ga", "Ga", "Ga", "Ga", "Si", "Si", "Si", "Si", "Si", "Si", "Si", "Si", "Si", "Si", "Si", "Si", "Si", "Si", "Si", "Si", "Si", "Si", "Si", "Si", "Si", "Si", "Si", "Si", "Si", "Si", "Si", "Si", "Si", "Si", "Si", "Si", "Si", "Si", "Si", "Si", "Si", "Si", "Si", "Si", "Si", "Si", "Si", "Si", "Si", "Si", "Si", "Si", "Si", "Si", "Si", "Si", "Si", "Si", "Si", "Si", "Si", "Si", "Si", "Si", "Si", "Si", "Si", "Si", "Si", "Si", "Si", "Si", "Si", "Si", "Si", "Si", "Si", "Si", "Si", "Si", "Si", "Si", "Si", "Si", "Si", "Si", "Si", "Si", "Si", "Si", "Si", "Si", "Si", "Si", "Si", "Si", "Si", "Si", "Si", "Si", "Ga", "Ga", "Ga", "Ga", "Ga", "Ga", "Ga", "Cu", "Cu", "Cu", "Cu", "Ga", "Ga", "Ga", "Ga", "Ga", "Ga", "Ga", "Ga", "Ga", "Cu", "Cu", "Cu", "Cu", "Ga", "Ga", "Ga", "Ga", "Ga", "Ga", "Ga", "Ga", "Cu", "Cu", "Cu", "Cu", "Ga", "Ga", "Ga", "Ga"], "cartesian_positions_angstrom": [[-8.072, 4.057, -15.077], [-10.83, 4.057, -15.106], [-2.433, 3.479, -15.205], [-5.36, 3.703, -15.123], [-3.833, 5.662, -15.23], [-7.754, -0.074, -15.233], [-11.368, -0.047, -15.1], [-2.208, 0.981, -15.084], [-9.541, 1.806, -14.886], [-7.165, 1.868, -13.841], [-5.846, 5.995, -13.78], [-4.207, 1.688, -13.865], [-1.924, 5.573, -13.721], [-0.401, 2.202, -13.811], [-9.372, 5.91, -13.642], [-5.781, 5.575, -11.385], [-7.632, 2.212, -11.449], [-3.861, 2.194, -11.459], [-1.916, 5.556, -11.328], [-0.039, 2.226, -11.415], [-9.595, 5.612, -11.299], [-5.749, 3.338, -10.628], [-3.857, 6.671, -10.582], [-9.596, 3.322, -10.713], [-1.956, 3.314, -10.617], [-7.66, 6.697, -10.533], [-11.545, 6.687, -10.568], [-5.761, 3.342, -8.263], [-3.844, 6.665, -8.23], [-9.611, 3.332, -8.312], [-1.934, 3.331, -8.252], [-7.683, 6.678, -8.198], [-11.538, 6.675, -8.22], [0.006, 4.434, -7.48], [-5.758, 1.126, -7.451], [-7.694, 4.436, -7.472], [-1.926, 1.115, -7.452], [-3.847, 4.443, -7.456], [-9.614, 1.127, -7.458], [-5.77, 1.11, -5.104], [-7.693, 4.442, -5.104], [-1.923, 1.11, -5.104], [-3.846, 4.442, -5.104], [-9.616, 1.11, -5.104], [0.0, 4.442, -5.104], [-3.846, 2.221, -4.318], [-5.77, 5.552, -4.318], [0.0, 2.221, -4.318], [-1.923, 5.552, -4.318], [-7.693, 2.221, -4.318], [-9.616, 5.552, -4.318], [-3.846, 2.221, -1.963], [-5.77, 5.552, -1.963], [0.0, 2.221, -1.963], [-1.923, 5.552, -1.963], [-7.693, 2.221, -1.963], [-9.616, 5.552, -1.963], [-1.923, 3.331, -1.178], [-3.846, 6.662, -1.178], [-9.616, 3.331, -1.178], [0.0, 6.662, -1.178], [-5.77, 3.331, -1.178], [-7.693, 6.662, -1.178], [-1.923, 3.331, 1.178], [-3.846, 6.662, 1.178], [-9.616, 3.331, 1.178], [0.0, 6.662, 1.178], [-5.77, 3.331, 1.178], [-7.693, 6.662, 1.178], [0.0, 4.442, 1.963], [-1.923, 1.11, 1.963], [-7.693, 4.442, 1.963], [-9.616, 1.11, 1.963], [-3.846, 4.442, 1.963], [-5.77, 1.11, 1.963], [0.0, 4.442, 4.318], [-1.923, 1.11, 4.318], [-7.693, 4.442, 4.318], [-9.616, 1.11, 4.318], [-3.846, 4.442, 4.318], [-5.77, 1.11, 4.318], [-9.616, 5.552, 5.104], [0.0, 2.221, 5.104], [-5.77, 5.552, 5.104], [-7.693, 2.221, 5.104], [-1.923, 5.552, 5.104], [-3.846, 2.221, 5.104], [-1.93, 5.522, 7.456], [-7.7, 2.182, 7.452], [-5.786, 5.534, 7.464], [-9.613, 5.534, 7.463], [-3.844, 2.195, 7.454], [-0.016, 2.196, 7.454], [-3.852, 6.629, 8.232], [-11.548, 6.63, 8.229], [-5.776, 3.295, 8.201], [-9.625, 3.296, 8.202], [-7.7, -0.025, 8.301], [-1.931, 3.305, 8.264], [-3.862, 6.609, 10.585], [-0.009, 6.61, 10.579], [-5.776, 3.271, 10.537], [-9.636, 3.273, 10.538], [-7.705, -0.038, 10.696], [-1.935, 3.29, 10.637], [-1.935, 1.039, 11.357], [-7.705, 4.344, 11.326], [-5.743, 1.077, 11.406], [-9.669, 1.077, 11.402], [-11.522, 4.396, 11.375], [-3.892, 4.39, 11.373], [-1.919, 1.09, 13.755], [-7.721, 4.08, 13.694], [-5.394, 1.338, 13.791], [-10.026, 1.348, 13.782], [-11.228, 4.263, 13.768], [-4.199, 4.243, 13.762], [-7.712, 1.38, 14.985], [-0.356, 2.296, 15.173], [-3.503, 2.278, 15.164], [-9.465, 3.28, 15.248], [-5.962, 3.276, 15.251], [-1.943, 4.383, 15.176], [-6.212, 5.749, 15.142], [-9.227, 5.758, 15.154], [-3.628, 6.405, 15.293], [-0.25, 6.422, 15.336], [-1.92, 2.729, 17.306], [-10.69, 2.73, 17.36], [-7.704, 2.734, 17.195], [-4.697, 2.744, 17.332], [-0.589, 4.881, 17.644], [-9.26, 4.77, 17.476], [-6.18, 4.755, 17.464], [-3.198, 4.891, 17.605], [-1.902, 6.98, 18.005], [-10.594, 6.888, 17.754], [-7.702, 6.795, 17.522], [-4.786, 6.839, 17.694], [-1.929, 4.211, 19.876], [-10.541, 4.124, 19.733], [-7.723, 4.019, 19.505], [-4.823, 4.177, 19.684], [-0.335, 6.255, 19.92], [-9.028, 6.132, 19.78], [-6.391, 6.101, 19.775], [-3.519, 6.294, 19.916], [-1.87, 1.668, 20.234], [-10.352, 1.648, 20.142], [-7.708, 1.6, 20.04], [-5.009, 1.659, 19.911]]}}, {"contact_face": "(001)", "contact_strains_percent": [0.4, -3.4], "area_angstrom2": 76.9, "formula": "Cu22Ga44Si96", "electron_barrier_eV": 0.8, "hole_barrier_eV": 0.32, "interface_energy_J_per_m2": 0.76, "rough_electron_barriers_at_the_semiconductors_upper_and_lower_faces_from_the_field_in_its_middle_eV": [0.88, 0.72], "k_mesh": [4, 4, 1], "largest_force_eV_per_angstrom": 0.069, "relaxation_settled": true, "thickest_mixed_layer_angstrom": 0.0, "contact_atoms": 66, "contact_atoms_over_3.6_angstrom_from_the_semiconductors": 50, "structure_from_the_learned_potential": {"lattice_angstrom": [[-7.693, 0.0, 0.0], [1.923, -9.993, 0.0], [-2.501, 2.28, 38.708]], "species": ["Cu", "Cu", "Cu", "Cu", "Cu", "Cu", "Cu", "Cu", "Cu", "Cu", "Ga", "Ga", "Cu", "Ga", "Ga", "Ga", "Ga", "Cu", "Ga", "Ga", "Si", "Si", "Si", "Si", "Si", "Si", "Si", "Si", "Si", "Si", "Si", "Si", "Si", "Si", "Si", "Si", "Si", "Si", "Si", "Si", "Si", "Si", "Si", "Si", "Si", "Si", "Si", "Si", "Si", "Si", "Si", "Si", "Si", "Si", "Si", "Si", "Si", "Si", "Si", "Si", "Si", "Si", "Si", "Si", "Si", "Si", "Si", "Si", "Si", "Si", "Si", "Si", "Si", "Si", "Si", "Si", "Si", "Si", "Si", "Si", "Si", "Si", "Si", "Si", "Si", "Si", "Si", "Si", "Si", "Si", "Si", "Si", "Si", "Si", "Si", "Si", "Si", "Si", "Si", "Si", "Si", "Si", "Si", "Si", "Si", "Si", "Si", "Si", "Si", "Si", "Si", "Si", "Si", "Si", "Si", "Si", "Ga", "Ga", "Ga", "Ga", "Ga", "Ga", "Ga", "Ga", "Ga", "Ga", "Ga", "Ga", "Ga", "Ga", "Ga", "Ga", "Cu", "Cu", "Cu", "Cu", "Cu", "Cu", "Cu", "Cu", "Cu", "Cu", "Ga", "Ga", "Ga", "Ga", "Ga", "Ga", "Ga", "Ga", "Ga", "Ga", "Ga", "Ga", "Ga", "Ga", "Ga", "Ga", "Ga", "Ga", "Ga", "Ga"], "cartesian_positions_angstrom": [[0.717, -3.786, -15.506], [-3.134, -3.781, -15.505], [-5.141, -1.843, -15.447], [-1.3, -1.839, -15.446], [-5.209, -5.814, -15.366], [-1.356, -5.811, -15.365], [-1.41, -9.828, -15.328], [-5.261, -9.829, -15.327], [-3.418, -7.778, -15.264], [0.43, -7.777, -15.268], [0.595, -5.566, -13.761], [-3.252, -5.567, -13.763], [-5.015, -3.794, -13.744], [-3.194, -1.981, -13.733], [-7.04, -1.983, -13.736], [-3.329, -9.943, -13.71], [0.516, -9.942, -13.71], [-1.169, -3.793, -13.743], [-5.337, -7.793, -13.659], [-1.488, -7.79, -13.66], [-3.872, -4.484, -11.544], [-0.026, -4.484, -11.544], [-5.853, -1.044, -11.487], [-2.006, -1.043, -11.488], [-5.716, -7.766, -11.297], [-1.87, -7.766, -11.297], [-1.956, -3.326, -10.754], [-5.802, -3.326, -10.754], [-0.05, 0.002, -10.557], [-3.897, 0.002, -10.557], [0.038, -6.639, -10.545], [-3.808, -6.639, -10.546], [-1.92, -3.33, -8.328], [-5.767, -3.328, -8.327], [-0.004, -0.011, -8.214], [-3.851, -0.012, -8.214], [0.023, -6.65, -8.205], [-3.824, -6.65, -8.205], [0.002, -2.242, -7.48], [-3.844, -2.242, -7.48], [-1.904, -5.531, -7.459], [-5.75, -5.529, -7.459], [-3.846, -8.883, -7.451], [0.0, -8.883, -7.451], [0.0, -2.221, -5.104], [0.0, -8.883, -5.104], [-3.846, -2.221, -5.104], [-3.846, -8.883, -5.104], [-5.77, -5.552, -5.104], [-1.923, -5.552, -5.104], [-5.77, -1.11, -4.318], [-5.77, -7.773, -4.318], [-1.923, -1.11, -4.318], [-1.923, -7.773, -4.318], [-3.846, -4.442, -4.318], [0.0, -4.442, -4.318], [-5.77, -1.11, -1.963], [-5.77, -7.773, -1.963], [-1.923, -1.11, -1.963], [-1.923, -7.773, -1.963], [-3.846, -4.442, -1.963], [0.0, -4.442, -1.963], [-3.846, 0.0, -1.178], [-3.846, -6.662, -1.178], [0.0, 0.0, -1.178], [0.0, -6.662, -1.178], [-1.923, -3.331, -1.178], [-5.77, -3.331, -1.178], [-3.846, 0.0, 1.178], [-3.846, -6.662, 1.178], [0.0, 0.0, 1.178], [0.0, -6.662, 1.178], [-1.923, -3.331, 1.178], [-5.77, -3.331, 1.178], [0.0, -8.883, 1.963], [-1.923, -5.552, 1.963], [-3.846, -8.883, 1.963], [-5.77, -5.552, 1.963], [0.0, -2.221, 1.963], [-3.846, -2.221, 1.963], [0.0, -8.883, 4.318], [-1.923, -5.552, 4.318], [-3.846, -8.883, 4.318], [-5.77, -5.552, 4.318], [0.0, -2.221, 4.318], [-3.846, -2.221, 4.318], [-5.77, -7.773, 5.104], [0.0, -4.442, 5.104], [-1.923, -7.773, 5.104], [-3.846, -4.442, 5.104], [-5.77, -1.11, 5.104], [-1.923, -1.11, 5.104], [-1.929, -1.129, 7.451], [-5.753, -1.124, 7.45], [-3.856, -4.447, 7.458], [-5.775, -7.754, 7.464], [-0.027, -4.449, 7.469], [-1.925, -7.764, 7.473], [-7.689, -0.004, 8.155], [-5.787, -3.352, 8.232], [-3.834, 0.002, 8.239], [-3.849, -6.652, 8.283], [-1.95, -3.342, 8.291], [-0.007, -6.658, 8.298], [-7.68, -0.002, 10.47], [-5.808, -3.344, 10.586], [-3.819, -0.002, 10.599], [-3.855, -6.633, 10.667], [-1.986, -3.349, 10.681], [-0.007, -6.665, 10.69], [-3.84, -8.886, 11.305], [-0.043, -2.213, 11.313], [0.055, -8.917, 11.387], [-3.922, -2.212, 11.412], [-5.784, -5.536, 11.49], [-1.932, -5.558, 11.531], [-7.361, -1.69, 13.582], [-4.235, -9.381, 13.577], [0.872, -9.291, 13.628], [-4.773, -1.816, 13.632], [-5.769, -5.521, 13.94], [-1.932, -5.539, 13.978], [-5.771, -7.581, 15.618], [-5.792, -3.477, 15.631], [-1.927, -3.579, 15.724], [-1.938, -7.47, 15.738], [0.018, -5.513, 15.747], [-3.878, -5.536, 15.753], [-3.757, -1.572, 15.829], [-0.116, -9.462, 15.84], [-3.782, -9.499, 15.936], [-0.095, -1.554, 15.944], [0.019, -7.46, 17.489], [0.018, -3.588, 17.488], [-1.927, -5.524, 17.578], [-3.89, -7.464, 17.49], [-5.813, -9.476, 17.491], [-1.961, -1.529, 17.544], [-3.881, -3.581, 17.484], [-5.774, -5.525, 17.566], [-1.928, -9.509, 17.542], [-5.763, -1.567, 17.493], [-5.782, -7.515, 19.201], [-5.784, -3.528, 19.184], [0.004, -5.521, 19.233], [-1.942, -7.504, 19.173], [-3.878, -9.507, 19.133], [-0.011, -1.532, 19.133], [-1.932, -3.538, 19.156], [-3.865, -5.523, 19.232], [-0.017, -9.484, 19.156], [-3.873, -1.551, 19.159], [-5.816, -7.509, 21.702], [-5.781, -3.554, 21.671], [-0.092, -5.545, 21.74], [-1.974, -7.509, 21.685], [-3.811, -9.503, 21.617], [0.091, -1.55, 21.625], [-1.932, -3.555, 21.652], [-3.938, -5.541, 21.74], [0.034, -9.502, 21.63], [-3.754, -1.55, 21.638]]}, "structure_relaxed_in_r2scan": {"lattice_angstrom": [[-7.693, 0.0, 0.0], [1.923, -9.993, 0.0], [-2.449, 2.278, 38.777]], "species": ["Cu", "Cu", "Cu", "Cu", "Cu", "Cu", "Cu", "Cu", "Cu", "Cu", "Ga", "Ga", "Cu", "Ga", "Ga", "Ga", "Ga", "Cu", "Ga", "Ga", "Si", "Si", "Si", "Si", "Si", "Si", "Si", "Si", "Si", "Si", "Si", "Si", "Si", "Si", "Si", "Si", "Si", "Si", "Si", "Si", "Si", "Si", "Si", "Si", "Si", "Si", "Si", "Si", "Si", "Si", "Si", "Si", "Si", "Si", "Si", "Si", "Si", "Si", "Si", "Si", "Si", "Si", "Si", "Si", "Si", "Si", "Si", "Si", "Si", "Si", "Si", "Si", "Si", "Si", "Si", "Si", "Si", "Si", "Si", "Si", "Si", "Si", "Si", "Si", "Si", "Si", "Si", "Si", "Si", "Si", "Si", "Si", "Si", "Si", "Si", "Si", "Si", "Si", "Si", "Si", "Si", "Si", "Si", "Si", "Si", "Si", "Si", "Si", "Si", "Si", "Si", "Si", "Si", "Si", "Si", "Si", "Ga", "Ga", "Ga", "Ga", "Ga", "Ga", "Ga", "Ga", "Ga", "Ga", "Ga", "Ga", "Ga", "Ga", "Ga", "Ga", "Cu", "Cu", "Cu", "Cu", "Cu", "Cu", "Cu", "Cu", "Cu", "Cu", "Ga", "Ga", "Ga", "Ga", "Ga", "Ga", "Ga", "Ga", "Ga", "Ga", "Ga", "Ga", "Ga", "Ga", "Ga", "Ga", "Ga", "Ga", "Ga", "Ga"], "cartesian_positions_angstrom": [[0.67, -3.811, -15.589], [-3.188, -3.803, -15.577], [-5.184, -1.842, -15.52], [-1.353, -1.829, -15.535], [-5.244, -5.806, -15.394], [-1.383, -5.792, -15.404], [-1.447, -9.828, -15.353], [-5.301, -9.837, -15.361], [-3.46, -7.788, -15.304], [0.381, -7.783, -15.303], [0.559, -5.534, -13.768], [-3.289, -5.548, -13.769], [-5.066, -3.775, -13.821], [-3.235, -1.995, -13.798], [-7.084, -1.994, -13.819], [-3.366, -9.974, -13.714], [0.48, -9.978, -13.717], [-1.223, -3.772, -13.847], [-5.385, -7.787, -13.686], [-1.54, -7.775, -13.685], [-3.846, -4.492, -11.54], [0.006, -4.5, -11.538], [-5.791, -1.042, -11.459], [-1.948, -1.041, -11.46], [-5.705, -7.781, -11.299], [-1.858, -7.769, -11.301], [-1.93, -3.332, -10.741], [-5.778, -3.327, -10.736], [-0.005, -0.005, -10.534], [-3.852, 0.002, -10.536], [0.052, -6.645, -10.532], [-3.798, -6.641, -10.537], [-1.911, -3.331, -8.326], [-5.759, -3.33, -8.323], [0.012, -0.011, -8.198], [-3.836, -0.01, -8.199], [0.033, -6.658, -8.196], [-3.816, -6.655, -8.199], [0.009, -2.244, -7.476], [-3.837, -2.243, -7.478], [-1.897, -5.533, -7.457], [-5.744, -5.532, -7.456], [-3.834, -8.882, -7.443], [0.012, -8.884, -7.443], [0.0, -2.221, -5.104], [0.0, -8.883, -5.104], [-3.846, -2.221, -5.104], [-3.846, -8.883, -5.104], [-5.77, -5.552, -5.104], [-1.923, -5.552, -5.104], [-5.77, -1.11, -4.318], [-5.77, -7.773, -4.318], [-1.923, -1.11, -4.318], [-1.923, -7.773, -4.318], [-3.846, -4.442, -4.318], [0.0, -4.442, -4.318], [-5.77, -1.11, -1.963], [-5.77, -7.773, -1.963], [-1.923, -1.11, -1.963], [-1.923, -7.773, -1.963], [-3.846, -4.442, -1.963], [0.0, -4.442, -1.963], [-3.846, 0.0, -1.178], [-3.846, -6.662, -1.178], [0.0, 0.0, -1.178], [0.0, -6.662, -1.178], [-1.923, -3.331, -1.178], [-5.77, -3.331, -1.178], [-3.846, 0.0, 1.178], [-3.846, -6.662, 1.178], [0.0, 0.0, 1.178], [0.0, -6.662, 1.178], [-1.923, -3.331, 1.178], [-5.77, -3.331, 1.178], [0.0, -8.883, 1.963], [-1.923, -5.552, 1.963], [-3.846, -8.883, 1.963], [-5.77, -5.552, 1.963], [0.0, -2.221, 1.963], [-3.846, -2.221, 1.963], [0.0, -8.883, 4.318], [-1.923, -5.552, 4.318], [-3.846, -8.883, 4.318], [-5.77, -5.552, 4.318], [0.0, -2.221, 4.318], [-3.846, -2.221, 4.318], [-5.77, -7.773, 5.104], [0.0, -4.442, 5.104], [-1.923, -7.773, 5.104], [-3.846, -4.442, 5.104], [-5.77, -1.11, 5.104], [-1.923, -1.11, 5.104], [-1.933, -1.127, 7.452], [-5.754, -1.12, 7.449], [-3.854, -4.445, 7.459], [-5.776, -7.754, 7.463], [-0.028, -4.444, 7.47], [-1.927, -7.763, 7.473], [-7.691, -0.004, 8.155], [-5.786, -3.348, 8.229], [-3.836, 0.005, 8.24], [-3.851, -6.65, 8.279], [-1.951, -3.336, 8.293], [-0.008, -6.654, 8.29], [-7.686, 0.007, 10.468], [-5.804, -3.333, 10.579], [-3.824, 0.001, 10.595], [-3.859, -6.63, 10.657], [-1.983, -3.342, 10.681], [-0.009, -6.658, 10.671], [-3.844, -8.877, 11.298], [-0.04, -2.201, 11.303], [0.046, -8.902, 11.374], [-3.919, -2.203, 11.414], [-5.789, -5.528, 11.456], [-1.934, -5.558, 11.504], [-7.388, -1.66, 13.582], [-4.201, -9.368, 13.584], [0.874, -9.259, 13.614], [-4.787, -1.798, 13.63], [-5.764, -5.524, 13.9], [-1.934, -5.555, 13.948], [-5.748, -7.593, 15.589], [-5.808, -3.47, 15.61], [-1.951, -3.617, 15.751], [-1.911, -7.456, 15.754], [0.017, -5.512, 15.707], [-3.88, -5.552, 15.714], [-3.73, -1.588, 15.833], [-0.142, -9.457, 15.836], [-3.754, -9.485, 15.951], [-0.127, -1.558, 15.958], [0.043, -7.442, 17.504], [0.033, -3.613, 17.488], [-1.903, -5.524, 17.613], [-3.894, -7.443, 17.5], [-5.813, -9.469, 17.5], [-1.982, -1.502, 17.593], [-3.9, -3.609, 17.49], [-5.764, -5.512, 17.584], [-1.916, -9.54, 17.59], [-5.775, -1.566, 17.501], [-5.758, -7.501, 19.224], [-5.794, -3.52, 19.216], [0.02, -5.529, 19.27], [-1.939, -7.504, 19.174], [-3.884, -9.503, 19.148], [-0.01, -1.546, 19.129], [-1.926, -3.535, 19.166], [-3.847, -5.514, 19.258], [0.016, -9.468, 19.182], [-3.905, -1.578, 19.168], [-5.804, -7.505, 21.717], [-5.778, -3.574, 21.692], [-0.083, -5.552, 21.784], [-1.979, -7.497, 21.684], [-3.807, -9.528, 21.622], [0.091, -1.55, 21.615], [-1.909, -3.575, 21.66], [-3.937, -5.522, 21.776], [0.046, -9.521, 21.644], [-3.761, -1.555, 21.634]]}}, {"contact_face": "(001)", "contact_strains_percent": [6.5, -3.4], "area_angstrom2": 89.7, "formula": "Cu23Ga50Si112", "electron_barrier_eV": 0.83, "hole_barrier_eV": 0.29, "interface_energy_J_per_m2": 0.75, "rough_electron_barriers_at_the_semiconductors_upper_and_lower_faces_from_the_field_in_its_middle_eV": [0.74, 0.93], "k_mesh": [4, 2, 1], "largest_force_eV_per_angstrom": 0.06, "relaxation_settled": true, "thickest_mixed_layer_angstrom": 0.0, "contact_atoms": 73, "contact_atoms_over_3.6_angstrom_from_the_semiconductors": 55, "structure_from_the_learned_potential": {"lattice_angstrom": [[0.0, 6.662, 0.0], [-13.463, -3.331, 0.0], [1.844, 3.254, 38.581]], "species": ["Ga", "Ga", "Ga", "Ga", "Ga", "Ga", "Ga", "Ga", "Ga", "Ga", "Ga", "Ga", "Ga", "Ga", "Ga", "Ga", "Ga", "Ga", "Si", "Si", "Si", "Si", "Si", "Si", "Si", "Si", "Si", "Si", "Si", "Si", "Si", "Si", "Si", "Si", "Si", "Si", "Si", "Si", "Si", "Si", "Si", "Si", "Si", "Si", "Si", "Si", "Si", "Si", "Si", "Si", "Si", "Si", "Si", "Si", "Si", "Si", "Si", "Si", "Si", "Si", "Si", "Si", "Si", "Si", "Si", "Si", "Si", "Si", "Si", "Si", "Si", "Si", "Si", "Si", "Si", "Si", "Si", "Si", "Si", "Si", "Si", "Si", "Si", "Si", "Si", "Si", "Si", "Si", "Si", "Si", "Si", "Si", "Si", "Si", "Si", "Si", "Si", "Si", "Si", "Si", "Si", "Si", "Si", "Si", "Si", "Si", "Si", "Si", "Si", "Si", "Si", "Si", "Si", "Si", "Si", "Si", "Si", "Si", "Si", "Si", "Si", "Si", "Si", "Si", "Si", "Si", "Si", "Si", "Si", "Si", "Ga", "Ga", "Cu", "Ga", "Ga", "Ga", "Ga", "Ga", "Ga", "Ga", "Ga", "Cu", "Cu", "Cu", "Cu", "Cu", "Cu", "Cu", "Cu", "Cu", "Cu", "Cu", "Ga", "Ga", "Ga", "Ga", "Ga", "Ga", "Ga", "Ga", "Ga", "Ga", "Ga", "Ga", "Ga", "Ga", "Ga", "Ga", "Ga", "Ga", "Ga", "Ga", "Ga", "Ga", "Cu", "Cu", "Cu", "Cu", "Cu", "Cu", "Cu", "Cu", "Cu", "Cu", "Cu"], "cartesian_positions_angstrom": [[-9.059, -1.484, -16.011], [-7.849, 2.326, -15.927], [-1.682, 1.936, -15.91], [-12.72, -0.089, -15.869], [-2.982, 4.782, -15.816], [-6.572, -0.263, -15.821], [-0.451, 5.964, -15.79], [-4.143, 0.851, -15.801], [-10.349, 1.14, -15.784], [-11.53, -2.77, -15.788], [-5.38, 3.554, -15.612], [-3.404, 2.588, -13.92], [-1.592, 5.04, -13.733], [-0.461, 2.787, -13.746], [-10.721, 2.575, -13.723], [-6.553, 5.02, -13.718], [-9.37, -1.778, -13.627], [-7.979, 2.748, -13.574], [-3.804, 2.268, -11.485], [-5.79, -1.132, -11.46], [-11.481, 2.242, -11.443], [-0.022, 2.226, -11.445], [-1.908, 5.548, -11.421], [-9.626, -1.134, -11.348], [-7.679, 2.204, -11.294], [-3.851, 0.021, -10.723], [-13.436, 3.333, -10.667], [-11.556, 0.015, -10.662], [-5.732, 3.334, -10.611], [-7.684, -0.031, -10.592], [-1.912, 3.34, -10.565], [-9.606, 3.321, -10.493], [-3.849, 0.009, -8.316], [-13.453, 3.334, -8.284], [-11.543, 0.005, -8.279], [-5.744, 3.331, -8.249], [-7.685, -0.006, -8.234], [-1.923, 3.331, -8.223], [-9.614, 3.33, -8.171], [-1.923, 1.101, -7.476], [-13.457, 1.117, -7.466], [-3.839, 4.46, -7.464], [-5.758, 1.11, -7.465], [-11.548, -2.209, -7.457], [-9.618, 1.096, -7.452], [-7.672, 4.437, -7.45], [-7.693, 4.442, -5.104], [-3.846, 4.442, -5.104], [-5.77, 1.11, -5.104], [0.0, 4.442, -5.104], [-1.923, 1.11, -5.104], [-9.616, 1.11, -5.104], [-11.539, -2.221, -5.104], [-5.77, -1.11, -4.318], [-1.923, 5.552, -4.318], [-3.846, 2.221, -4.318], [-11.539, 2.221, -4.318], [0.0, 2.221, -4.318], [-7.693, 2.221, -4.318], [-9.616, -1.11, -4.318], [-5.77, -1.11, -1.963], [-1.923, 5.552, -1.963], [-3.846, 2.221, -1.963], [-11.539, 2.221, -1.963], [0.0, 2.221, -1.963], [-7.693, 2.221, -1.963], [-9.616, -1.11, -1.963], [-3.846, 0.0, -1.178], [0.0, 6.662, -1.178], [-1.923, 3.331, -1.178], [-9.616, 3.331, -1.178], [-11.539, 0.0, -1.178], [-5.77, 3.331, -1.178], [-7.693, 0.0, -1.178], [-3.846, 0.0, 1.178], [0.0, 6.662, 1.178], [-1.923, 3.331, 1.178], [-9.616, 3.331, 1.178], [-11.539, 0.0, 1.178], [-5.77, 3.331, 1.178], [-7.693, 0.0, 1.178], [-1.923, 1.11, 1.963], [-11.539, -2.221, 1.963], [0.0, 4.442, 1.963], [-7.693, 4.442, 1.963], [-9.616, 1.11, 1.963], [-3.846, 4.442, 1.963], [-5.77, 1.11, 1.963], [-1.923, 1.11, 4.318], [-11.539, -2.221, 4.318], [0.0, 4.442, 4.318], [-7.693, 4.442, 4.318], [-9.616, 1.11, 4.318], [-3.846, 4.442, 4.318], [-5.77, 1.11, 4.318], [0.0, 2.221, 5.104], [-9.616, -1.11, 5.104], [-11.539, 2.221, 5.104], [-5.77, -1.11, 5.104], [-7.693, 2.221, 5.104], [-1.923, 5.552, 5.104], [-3.846, 2.221, 5.104], [-0.014, 2.232, 7.442], [-9.619, -1.117, 7.451], [-11.548, 2.214, 7.449], [-7.682, 2.227, 7.468], [-5.746, -1.11, 7.476], [-1.949, 5.562, 7.484], [-3.86, 2.2, 7.493], [-7.686, -0.009, 8.206], [-0.003, 0.016, 8.207], [-11.55, -0.012, 8.224], [-9.628, 3.321, 8.226], [-1.935, 3.332, 8.244], [-5.762, 3.34, 8.295], [-3.856, -0.004, 8.384], [-7.717, -0.019, 10.541], [-13.465, -3.299, 10.547], [-9.649, 3.311, 10.576], [-11.565, -0.017, 10.577], [-1.93, 3.341, 10.601], [-5.792, 3.324, 10.69], [-3.886, -0.017, 10.849], [-9.637, 1.06, 11.32], [-13.462, 1.167, 11.342], [-7.761, 4.446, 11.38], [-1.878, 1.136, 11.434], [-11.566, -2.241, 11.47], [-5.903, 1.126, 11.527], [-3.822, 4.354, 11.598], [-9.602, 0.598, 13.675], [-13.424, 1.772, 13.684], [-4.782, 3.147, 13.741], [-8.268, 4.436, 13.745], [-6.91, 1.635, 13.75], [-10.934, 3.256, 13.741], [-12.15, -0.902, 13.753], [-1.251, 1.345, 13.779], [-2.562, 4.172, 13.831], [-5.86, -1.088, 14.005], [-3.673, 0.282, 14.05], [-8.98, 2.495, 15.251], [-11.523, 1.172, 15.251], [-10.188, -1.423, 15.261], [-7.828, -0.153, 15.328], [-0.582, 3.273, 15.336], [-12.838, -2.864, 15.314], [-1.709, 5.965, 15.374], [-3.031, 2.266, 15.465], [-6.545, 3.552, 15.464], [-5.419, 1.08, 15.637], [-4.129, 4.794, 15.682], [-10.888, 3.205, 16.885], [-8.444, 4.442, 16.922], [-12.115, -0.824, 16.89], [-9.712, 0.519, 16.914], [-1.122, 1.332, 16.944], [-13.294, 1.882, 16.954], [-6.053, -1.003, 17.026], [-3.533, 0.19, 17.019], [-7.321, 1.73, 17.097], [-2.26, 4.075, 17.129], [-4.791, 2.92, 17.198], [-8.49, 4.4, 19.441], [-7.213, 1.696, 19.572], [-5.999, -1.026, 19.512], [-10.924, 3.144, 19.413], [-9.672, 0.413, 19.423], [-13.328, 1.945, 19.458], [-12.124, -0.807, 19.405], [-2.314, 4.108, 19.601], [-1.09, 1.382, 19.45], [-4.751, 2.92, 19.666], [-3.53, 0.182, 19.481], [-9.137, 2.406, 21.049], [-7.883, -0.314, 21.081], [-6.676, 3.732, 21.106], [-11.478, 1.125, 21.032], [-10.338, -1.559, 21.041], [-0.44, 3.308, 21.063], [-12.749, -2.739, 21.074], [-2.887, 2.065, 21.134], [-1.688, 6.128, 21.066], [-5.314, 0.893, 21.127], [-4.111, 4.981, 21.149]]}, "structure_relaxed_in_r2scan": {"lattice_angstrom": [[0.0, 6.662, 0.0], [-13.463, -3.331, 0.0], [1.869, 3.279, 38.669]], "species": ["Ga", "Ga", "Ga", "Ga", "Ga", "Ga", "Ga", "Ga", "Ga", "Ga", "Ga", "Ga", "Ga", "Ga", "Ga", "Ga", "Ga", "Ga", "Si", "Si", "Si", "Si", "Si", "Si", "Si", "Si", "Si", "Si", "Si", "Si", "Si", "Si", "Si", "Si", "Si", "Si", "Si", "Si", "Si", "Si", "Si", "Si", "Si", "Si", "Si", "Si", "Si", "Si", "Si", "Si", "Si", "Si", "Si", "Si", "Si", "Si", "Si", "Si", "Si", "Si", "Si", "Si", "Si", "Si", "Si", "Si", "Si", "Si", "Si", "Si", "Si", "Si", "Si", "Si", "Si", "Si", "Si", "Si", "Si", "Si", "Si", "Si", "Si", "Si", "Si", "Si", "Si", "Si", "Si", "Si", "Si", "Si", "Si", "Si", "Si", "Si", "Si", "Si", "Si", "Si", "Si", "Si", "Si", "Si", "Si", "Si", "Si", "Si", "Si", "Si", "Si", "Si", "Si", "Si", "Si", "Si", "Si", "Si", "Si", "Si", "Si", "Si", "Si", "Si", "Si", "Si", "Si", "Si", "Si", "Si", "Ga", "Ga", "Cu", "Ga", "Ga", "Ga", "Ga", "Ga", "Ga", "Ga", "Ga", "Cu", "Cu", "Cu", "Cu", "Cu", "Cu", "Cu", "Cu", "Cu", "Cu", "Cu", "Ga", "Ga", "Ga", "Ga", "Ga", "Ga", "Ga", "Ga", "Ga", "Ga", "Ga", "Ga", "Ga", "Ga", "Ga", "Ga", "Ga", "Ga", "Ga", "Ga", "Ga", "Ga", "Cu", "Cu", "Cu", "Cu", "Cu", "Cu", "Cu", "Cu", "Cu", "Cu", "Cu"], "cartesian_positions_angstrom": [[-9.121, -1.477, -16.035], [-7.86, 2.256, -15.939], [-1.692, 1.923, -15.912], [-12.718, -0.1, -15.863], [-3.015, 4.808, -15.801], [-6.603, -0.318, -15.846], [-0.452, 5.945, -15.804], [-4.165, 0.831, -15.782], [-10.39, 1.144, -15.774], [-11.559, -2.787, -15.784], [-5.402, 3.537, -15.615], [-3.417, 2.57, -13.875], [-1.616, 5.056, -13.715], [-0.471, 2.773, -13.723], [-10.715, 2.602, -13.693], [-6.565, 5.017, -13.676], [-9.333, -1.77, -13.615], [-7.977, 2.742, -13.572], [-3.801, 2.282, -11.441], [-5.781, -1.114, -11.441], [-11.484, 2.246, -11.422], [-0.021, 2.234, -11.417], [-1.907, 5.558, -11.393], [-9.614, -1.124, -11.336], [-7.675, 2.215, -11.284], [-3.846, 0.03, -10.712], [-13.432, 3.338, -10.66], [-11.547, 0.016, -10.661], [-5.735, 3.347, -10.598], [-7.68, -0.022, -10.587], [-1.905, 3.351, -10.546], [-9.603, 3.33, -10.492], [-3.843, 0.016, -8.31], [-13.453, 3.34, -8.281], [-11.539, 0.008, -8.281], [-5.742, 3.332, -8.239], [-7.685, 0.002, -8.232], [-1.918, 3.339, -8.209], [-9.612, 3.338, -8.169], [-1.92, 1.104, -7.474], [-13.449, 1.121, -7.465], [-3.838, 4.465, -7.463], [-5.754, 1.109, -7.466], [-11.548, -2.207, -7.458], [-9.617, 1.1, -7.455], [-7.67, 4.44, -7.451], [-7.693, 4.442, -5.104], [-3.846, 4.442, -5.104], [-5.77, 1.11, -5.104], [0.0, 4.442, -5.104], [-1.923, 1.11, -5.104], [-9.616, 1.11, -5.104], [-11.539, -2.221, -5.104], [-5.77, -1.11, -4.318], [-1.923, 5.552, -4.318], [-3.846, 2.221, -4.318], [-11.539, 2.221, -4.318], [0.0, 2.221, -4.318], [-7.693, 2.221, -4.318], [-9.616, -1.11, -4.318], [-5.77, -1.11, -1.963], [-1.923, 5.552, -1.963], [-3.846, 2.221, -1.963], [-11.539, 2.221, -1.963], [0.0, 2.221, -1.963], [-7.693, 2.221, -1.963], [-9.616, -1.11, -1.963], [-3.846, 0.0, -1.178], [0.0, 6.662, -1.178], [-1.923, 3.331, -1.178], [-9.616, 3.331, -1.178], [-11.539, 0.0, -1.178], [-5.77, 3.331, -1.178], [-7.693, 0.0, -1.178], [-3.846, 0.0, 1.178], [0.0, 6.662, 1.178], [-1.923, 3.331, 1.178], [-9.616, 3.331, 1.178], [-11.539, 0.0, 1.178], [-5.77, 3.331, 1.178], [-7.693, 0.0, 1.178], [-1.923, 1.11, 1.963], [-11.539, -2.221, 1.963], [0.0, 4.442, 1.963], [-7.693, 4.442, 1.963], [-9.616, 1.11, 1.963], [-3.846, 4.442, 1.963], [-5.77, 1.11, 1.963], [-1.923, 1.11, 4.318], [-11.539, -2.221, 4.318], [0.0, 4.442, 4.318], [-7.693, 4.442, 4.318], [-9.616, 1.11, 4.318], [-3.846, 4.442, 4.318], [-5.77, 1.11, 4.318], [0.0, 2.221, 5.104], [-9.616, -1.11, 5.104], [-11.539, 2.221, 5.104], [-5.77, -1.11, 5.104], [-7.693, 2.221, 5.104], [-1.923, 5.552, 5.104], [-3.846, 2.221, 5.104], [-0.008, 2.234, 7.433], [-9.621, -1.117, 7.443], [-11.545, 2.22, 7.439], [-7.679, 2.228, 7.46], [-5.745, -1.103, 7.47], [-1.946, 5.568, 7.474], [-3.853, 2.21, 7.487], [-7.689, -0.011, 8.189], [-0.0, 0.016, 8.188], [-11.549, -0.006, 8.202], [-9.623, 3.316, 8.209], [-1.924, 3.337, 8.226], [-5.761, 3.345, 8.277], [-3.852, 0.002, 8.362], [-7.727, -0.03, 10.518], [-13.455, -3.312, 10.519], [-9.65, 3.304, 10.554], [-11.565, -0.027, 10.547], [-1.923, 3.332, 10.575], [-5.789, 3.317, 10.657], [-3.885, -0.024, 10.812], [-9.644, 1.049, 11.316], [-13.458, 1.152, 11.332], [-7.757, 4.431, 11.369], [-1.869, 1.122, 11.418], [-11.558, -2.244, 11.43], [-5.905, 1.108, 11.479], [-3.815, 4.342, 11.563], [-9.617, 0.598, 13.687], [-13.384, 1.759, 13.683], [-4.785, 3.124, 13.788], [-8.27, 4.416, 13.74], [-6.888, 1.586, 13.731], [-10.966, 3.262, 13.709], [-12.133, -0.892, 13.714], [-1.251, 1.363, 13.766], [-2.575, 4.192, 13.812], [-5.828, -1.119, 13.985], [-3.698, 0.299, 14.072], [-8.991, 2.494, 15.265], [-11.521, 1.177, 15.296], [-10.198, -1.443, 15.278], [-7.803, -0.172, 15.326], [-0.584, 3.271, 15.362], [-12.856, -2.844, 15.319], [-1.728, 5.952, 15.364], [-3.031, 2.266, 15.483], [-6.552, 3.566, 15.478], [-5.425, 1.109, 15.673], [-4.122, 4.774, 15.726], [-10.91, 3.204, 16.906], [-8.459, 4.456, 16.937], [-12.114, -0.81, 16.92], [-9.702, 0.5, 16.922], [-1.114, 1.322, 16.97], [-13.304, 1.897, 16.964], [-6.018, -1.008, 17.051], [-3.538, 0.197, 17.041], [-7.323, 1.731, 17.119], [-2.255, 4.08, 17.162], [-4.779, 2.91, 17.235], [-8.504, 4.412, 19.476], [-7.227, 1.678, 19.614], [-6.021, -1.005, 19.557], [-10.932, 3.164, 19.44], [-9.668, 0.414, 19.472], [-13.343, 1.993, 19.503], [-12.099, -0.809, 19.439], [-2.294, 4.104, 19.653], [-1.089, 1.396, 19.502], [-4.749, 2.913, 19.714], [-3.529, 0.162, 19.524], [-9.154, 2.419, 21.072], [-7.891, -0.317, 21.144], [-6.706, 3.744, 21.134], [-11.486, 1.158, 21.061], [-10.342, -1.568, 21.084], [-0.408, 3.309, 21.11], [-12.738, -2.728, 21.139], [-2.879, 2.067, 21.174], [-1.689, 6.152, 21.134], [-5.325, 0.891, 21.18], [-4.099, 4.962, 21.186]]}}], "notes_on_the_results": {"notes": ["at hole barriers under 0.25 eV the Fermi level is inside r²SCAN's own valence band, whose holes may hold the barrier up"]}, "run_times": ["structure search with the learned potential PET-MAD, 5 runs (151 to 185 atoms): 690 to 879 s each on 16 vCPUs (AMD EPYC, Intel Xeon).", "r²SCAN relaxation in our DFT code, 4 runs (151 to 185 atoms): 145 to 287 s each on 16 vCPUs (AMD EPYC, Intel Xeon).", "r²SCAN single point in our DFT code (152 atoms): 220 s on 16 vCPUs (AMD EPYC).", "r²SCAN single point in our DFT code, 3 runs (151 to 185 atoms): 85 to 281 s each on 16 vCPUs (AMD EPYC)."]}